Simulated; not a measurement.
{"subject": "In₂O₃ with Br on 2.08% of the O sites (9.5×10²⁰ cm⁻³)", "series": ["Dopants on 2.08% of the O sites of In₂O₃ (9.5×10²⁰ cm⁻³)", "Br on O in In₂O₃"], "host": {"name": "In₂O₃", "space_group": "Ia-3", "conventional_vectors_ang": {"a": [0.0, 0.0, -10.157], "b": [0.0, 10.157, 0.0], "c": [10.157, 0.0, 0.0]}, "about": "Its lattice was relaxed beforehand in our DFT code, with r²SCAN.", "conduction_edge_at": "Γ", "valence_edge_at": "0.19 of the way from Γ to H"}, "cell": {"about": "One neutral dopant in a periodic cell with the undoped lattice, so the dopants form an ordered array, all of them substitutional, with no pairs, clusters or compensating defects. It doesn't show whether so much can be dissolved, or how much of it would be active in a real sample. In particular, one neutral dopant can't form a negative DX centre by taking another's electron.", "formula": "In32O47Br", "nearest_dopants_apart_ang": 10.2, "vectors_ang": [[10.157, 0.0, 0.0], [0.0, 10.157, 0.0], [0.0, 0.0, 10.157]]}, "structure": {"method": "r²SCAN in VASP 6.6.1 (our patched build), on a k-mesh of 3×3×3, through Γ, with our own optimiser. PBEsol first relaxed 6 starts with no symmetry in a cell of 80 atoms: the dopant on its site, with its neighbours moved out or in, with a bond broken in either of two ways, and shaken. r²SCAN then relaxed the lowest few there, each with the symmetry that it nearly had, and the best once more with no symmetry and a bond stretched. A form with less symmetry is taken only if it's lower by about 0.03 eV. In r²SCAN, a dopant whose valence differs from the replaced atom's began with a moment, and unless one is given lost it, or was lower without it. A hybrid's own relaxation, which wasn't run, might trap a carrier that this leaves free.", "site": "O site, beside 4 In", "point_group": "1", "keeps_the_site's_symmetry": true, "dopant's_move_ang": 0.39, "bonds_ang": ["In 2.467", "In 2.565", "In 2.587", "In 2.712"], "the_replaced_atom's_bonds_ang": ["In 2.135", "In 2.183", "In 2.205", "In 2.228"], "atoms_near_the_dopant_ang": ["Br 0.000 0.000 0.000", "In -0.933 1.002 2.053", "In -0.767 -1.974 -1.447", "In 2.045 0.592 -1.470", "In 1.507 -1.784 1.379", "O -1.811 2.015 0.270", "O 0.628 -0.773 -2.676", "O 0.640 -0.372 2.899", "O 2.933 -0.741 0.165", "O 0.679 2.028 -2.208", "O 0.664 -3.043 -0.240", "O -2.189 -0.452 -2.202", "O -2.147 -0.721 2.501", "O -2.096 -2.684 0.173", "O 2.905 2.037 -0.237", "O 0.546 2.458 2.537", "In -0.775 0.794 -3.404", "In -0.781 3.353 -1.165", "In -3.296 1.130 -1.165", "O 0.221 -3.144 2.531", "O -2.103 2.349 -2.572", "In 2.096 3.358 1.351"]}, "lattice_strain": {"method": "r²SCAN in VASP 6.6.1 (our patched build): the doped cell's stress, less the undoped cell's and corrected for the plane waves' cutoff and the forces left on its atoms, over the host's stiffness. This is the strain that would free the cell, to first order, averaged over the dopant's orientations. It includes the free carriers' own effect. The bands below are at the undoped lattice, and the gap's further change is the undoped host's under this strain, in r²SCAN.", "known_error": "Against measured lattices, for 17 dopants in Si, Ge, diamond, GaAs, GaSb and two oxides, the median error in the strain over the dopants' density was 0.25 Å³, or 9%, with every sign right, which passed our check. In those oxides, Nb's in SrTiO₃ was 1% too large, and Sn's in In₂O₃ 37% too small. It has no layered host.", "mean_linear_strain_percent": 0.681, "linear_strain_over_the_dopants'_density_ang3": 7.14, "gap's_further_change_eV": -0.116}, "bands": {"method": "Each method is a self-consistent run in VASP 6.6.1 (our patched build) on the structure above, with a Gaussian smearing of 0.08 eV and no spin–orbit coupling. Our own script unfolds its orbitals by projecting them on the host's Bloch states. A doped cell's band edge is where most of the weight of the host's edge state has gone, so the dopant's own states may lie in the gap beyond it. Where the dopant splits degenerate states, an edge or valley is the mean of those that fold onto one k-point of the cell. Changes are from the same cell with no dopant, and an edge's own shift is against the mean potential at the cores of the host's atoms beyond the dopant's neighbours. A share on an atom is that of the weight within all the atoms' spheres. Carriers count as free where over half of their orbital (or 35%, if that gives a whole number of them) lies on the host's few states nearest the edge, or nearly all on its nearest dozen, and the edge itself holds some. Two filled orbitals that share one such state evenly count as one. The plane waves reach 430 eV, with the PAW files Br_GW, In_d_GW and O_GW. The undoped host's Fermi surface for that many carriers comes from fine k-meshes of its primitive cell, in the same method, at 0 K, and gives the rigid bands' values. The unfolded band's shift and slope at one pair of k-points then give the values with the dopant, and those with the same carriers in a uniform background in its place. Those points lie away from the array's Bragg planes, on HSE06's surface for the nearest of 0.5, 1, 2 or 3 carriers in the cell. An ordered array also slows an orbital just by mixing in the host's states that it folds nearby, as a random alloy wouldn't. So the slope is divided by that which the same mixture of up to 14 of the nearest would have in the rigid bands. The Fermi level and the edges keep the array's repulsion between those states, except among nearly level ones, whose mean is taken. The optical mass is ne²/ε₀ωp², with ωp unscreened, so a measured plasma edge lies lower by about √ε∞. It has no enhancement by phonons. None of these functionals has the carriers' dynamical screening, which narrows a real doped crystal's gap, and only the hybrid has part of their exchange. The absorption edge is the lowest vertical transition that the carriers don't block, whether or not it's allowed, with no excitons or band tails. The band that holds no carriers is taken to shift as its edge does. The array folds host states near the conduction edge onto each other, and the dopant's self-consistent potential mixes them. The scattering potential is the root-mean-square matrix element between those that first become nearly level, about 1.21 eV from the edge and 0.62 Å⁻¹ apart, times the cell's volume. Where a second band is nearly level at the same wavevector, the mean includes the element with it too, which may be zero by symmetry. In the Born approximation the rate of scattering between them goes as its square. It isn't a mobility, and says nothing of scattering between other states. It's left out where the dopant mixes them strongly with further levels. Levels are from the doped cell's valence edge, and their ranges are over the k-points that were run. The dopant's own are the states with over a quarter of their weight on it, within the energies that were looked at.", "known_error": "The masses missed our check against measured plasma energies: for 10 pairs of host and dopant, HSE06's median error was 32%, and the meta-GGAs' 19 to 34%. In HSE06, Mo in In₂O₃ got no mass, and counts as a miss. P in Ge was within 1%, Sn in In₂O₃ about 10% too light, C in GaAs 45% too heavy, and Nb in SrTiO₃ 65% too light. Two labs' masses for Al in ZnO themselves differ by a factor of 1.8. The rise of the absorption edge, or of the Fermi level over the valence edge, missed our check: for 10 donors in oxides and GaN, HSE06's was always above the measured one, by a median of 0.24 eV, or 82%, and the meta-GGAs' by 0.23 to 0.29 eV. It had the right order in 39 of the 41 pairs of one lab's samples that differ by over 0.05 eV. The gap's narrowing by carriers missed our check: for Si in β-Ga₂O₃ and Zn in GaAs, HSE06 gave only about 12% of that inferred from measurements, and the meta-GGAs about 5%. In our tests on F in ZnO and Al in Si, a cutoff of 620 eV with finer grids moved the meta-GGAs' change of gap, Fermi level and mass by at most 1%. For Al in 54 atoms of Si, a finer k-mesh moved HSE06's by 3%, 1% and under 1%. The array's shape matters. For 147 dopants in two shapes of cell, scaled to one concentration, r²SCAN's change of gap differed by a median of 0.012 eV (28% of it), and for one in ten by over 0.04 eV, or more than its own size. Between two shapes of cell, for 120 donors and acceptors in r²SCAN, the dopant's effect on the Fermi level differed by a median of 0.006 eV (2% of its depth), and for one in ten by over 0.04 eV (9%). Its effect on the mass differed by under 4% of the mass for nine in ten. ", "HSE06, a screened hybrid": {"k_mesh": "2×2×2, shifted off Γ", "spin": "It was run without spin.", "outcome": "Each dopant gives 1 free electron to the host's conduction band, or 9.5×10²⁰ cm⁻³.", "undoped_gap_eV": 2.587, "gap_change_eV": -0.076, "conduction_edge": {"shift_eV": -0.106, "weight_kept_percent": 98, "on_the_dopant_percent": 1.0}, "valence_edge": {"shift_eV": -0.031, "weight_kept_percent": 96, "on_the_dopant_percent": 2.0, "split_between": [{"shift_eV": -0.106, "weight_percent": 10}, {"shift_eV": -0.024, "weight_percent": 74}, {"shift_eV": 0.098, "weight_percent": 8}]}, "free_electrons": {"with_the_dopant": {"fermi_level_above_the_conduction_edge_eV": 1.219, "fermi_level_above_the_valence_edge_eV": 3.73, "absorption_edge's_rise_eV": 1.154, "optical_mass_in_electron_masses": 0.37, "unscreened_plasma_energy_eV": 1.89}, "undoped_in_a_uniform_background": {"gap_change_eV": -0.108, "fermi_level_above_the_conduction_edge_eV": 1.23, "absorption_edge's_rise_eV": 1.133, "optical_mass_in_electron_masses": 0.367, "unscreened_plasma_energy_eV": 1.89}, "undoped_with_rigid_bands": {"fermi_level_above_the_conduction_edge_eV": 1.201, "absorption_edge's_rise_eV": 1.211, "optical_mass_in_electron_masses": 0.374, "unscreened_plasma_energy_eV": 1.88, "states_at_the_fermi_level_per_eV_cm3": 1.5e+21}}, "band_at_the_fermi_surface": {"slope_over_the_undoped_band's": 1.01, "with_only_the_seven_nearest_put_down_to_the_array": 1.01, "with_the_array's_own_slowing": 1.01, "weight_kept_percent": 97, "on_the_dopant_percent": 1.1, "mostly_in_its_shell": "p", "on_the_replaced_atom_when_undoped_percent": 1.0}, "scattering_potential_for_electrons_eV_ang3": 27.0, "impurity_bands_in_the_gap": [{"mean_eV": 0.13, "range_eV": [0.09, 0.14], "filled_percent": 100, "on_the_dopant_percent": 13, "on_its_neighbours_percent": 2, "can_hold_electrons": 2}], "energies_looked_at_eV": [-1.0, 6.0]}, "r²SCAN, a meta-GGA": {"k_mesh": "3×3×3, through Γ", "spin": "It was run without spin.", "outcome": "Each dopant gives 1 free electron to the host's conduction band, or 9.5×10²⁰ cm⁻³.", "undoped_gap_eV": 1.647, "gap_change_eV": 0.016, "conduction_edge": {"shift_eV": -0.014, "weight_kept_percent": 98, "on_the_dopant_percent": 0.9}, "valence_edge": {"shift_eV": -0.03, "weight_kept_percent": 96, "on_the_dopant_percent": 1.4, "split_between": [{"shift_eV": -0.114, "weight_percent": 9}, {"shift_eV": -0.021, "weight_percent": 74}, {"shift_eV": 0.072, "weight_percent": 9}]}, "free_electrons": {"with_the_dopant": {"fermi_level_above_the_conduction_edge_eV": 1.2, "fermi_level_above_the_valence_edge_eV": 2.863, "absorption_edge's_rise_eV": 1.228, "optical_mass_in_electron_masses": 0.391, "unscreened_plasma_energy_eV": 1.84}, "undoped_in_a_uniform_background": {"gap_change_eV": -0.02, "fermi_level_above_the_conduction_edge_eV": 1.212, "absorption_edge's_rise_eV": 1.204, "optical_mass_in_electron_masses": 0.388, "unscreened_plasma_energy_eV": 1.84}, "undoped_with_rigid_bands": {"fermi_level_above_the_conduction_edge_eV": 1.207, "absorption_edge's_rise_eV": 1.219, "optical_mass_in_electron_masses": 0.389, "unscreened_plasma_energy_eV": 1.84, "states_at_the_fermi_level_per_eV_cm3": 1.6e+21}, "rigid_bands'_change_with_spin_orbit_coupling": {"fermi_level's_depth_eV": -0.001, "optical_mass_percent": 0}}, "band_at_the_fermi_surface": {"slope_over_the_undoped_band's": 0.99, "with_only_the_seven_nearest_put_down_to_the_array": 0.99, "with_the_array's_own_slowing": 0.99, "weight_kept_percent": 97, "on_the_dopant_percent": 1.0, "mostly_in_its_shell": "p", "on_the_replaced_atom_when_undoped_percent": 0.9}, "scattering_potential_for_electrons_eV_ang3": 24.0, "impurity_bands_in_the_gap": [{"mean_eV": 0.1, "range_eV": [0.07, 0.13], "filled_percent": 100, "on_the_dopant_percent": 10, "on_its_neighbours_percent": 2, "can_hold_electrons": 2}], "energies_looked_at_eV": [-1.1, 5.2]}, "TASK, a meta-GGA made for band gaps": {"k_mesh": "3×3×3, through Γ", "spin": "It was run without spin.", "outcome": "Each dopant gives 1 free electron to the host's conduction band, or 9.5×10²⁰ cm⁻³.", "undoped_gap_eV": 2.672, "gap_change_eV": -0.033, "conduction_edge": {"shift_eV": -0.063, "weight_kept_percent": 98, "on_the_dopant_percent": 0.9}, "valence_edge": {"shift_eV": -0.03, "weight_kept_percent": 96, "on_the_dopant_percent": 1.3, "split_between": [{"shift_eV": -0.113, "weight_percent": 10}, {"shift_eV": -0.02, "weight_percent": 74}, {"shift_eV": 0.087, "weight_percent": 8}]}, "free_electrons": {"with_the_dopant": {"fermi_level_above_the_conduction_edge_eV": 1.109, "fermi_level_above_the_valence_edge_eV": 3.748, "absorption_edge's_rise_eV": 1.09, "optical_mass_in_electron_masses": 0.397, "unscreened_plasma_energy_eV": 1.82}, "undoped_in_a_uniform_background": {"gap_change_eV": -0.053, "fermi_level_above_the_conduction_edge_eV": 1.119, "absorption_edge's_rise_eV": 1.081, "optical_mass_in_electron_masses": 0.394, "unscreened_plasma_energy_eV": 1.83}, "undoped_with_rigid_bands": {"fermi_level_above_the_conduction_edge_eV": 1.11, "absorption_edge's_rise_eV": 1.124, "optical_mass_in_electron_masses": 0.396, "unscreened_plasma_energy_eV": 1.82, "states_at_the_fermi_level_per_eV_cm3": 1.6e+21}}, "band_at_the_fermi_surface": {"slope_over_the_undoped_band's": 1.0, "with_only_the_seven_nearest_put_down_to_the_array": 1.0, "with_the_array's_own_slowing": 0.99, "weight_kept_percent": 97, "on_the_dopant_percent": 1.1, "mostly_in_its_shell": "s", "on_the_replaced_atom_when_undoped_percent": 0.9}, "scattering_potential_for_electrons_eV_ang3": 29.0, "impurity_bands_in_the_gap": [{"mean_eV": 0.12, "range_eV": [0.08, 0.14], "filled_percent": 100, "on_the_dopant_percent": 9, "on_its_neighbours_percent": 2, "can_hold_electrons": 2}], "energies_looked_at_eV": [-1.1, 6.1]}, "LAK, a meta-GGA made for gaps and bonding": {"k_mesh": "3×3×3, through Γ", "spin": "It was run without spin.", "outcome": "Each dopant gives 1 free electron to the host's conduction band, or 9.5×10²⁰ cm⁻³.", "undoped_gap_eV": 1.913, "gap_change_eV": 0.036, "conduction_edge": {"shift_eV": 0.004, "weight_kept_percent": 98, "on_the_dopant_percent": 0.9}, "valence_edge": {"shift_eV": -0.032, "weight_kept_percent": 96, "on_the_dopant_percent": 1.3, "split_between": [{"shift_eV": -0.116, "weight_percent": 9}, {"shift_eV": -0.022, "weight_percent": 74}, {"shift_eV": 0.065, "weight_percent": 9}]}, "free_electrons": {"with_the_dopant": {"fermi_level_above_the_conduction_edge_eV": 1.161, "fermi_level_above_the_valence_edge_eV": 3.11, "absorption_edge's_rise_eV": 1.207, "optical_mass_in_electron_masses": 0.394, "unscreened_plasma_energy_eV": 1.83}, "undoped_in_a_uniform_background": {"gap_change_eV": -0.006, "fermi_level_above_the_conduction_edge_eV": 1.174, "absorption_edge's_rise_eV": 1.178, "optical_mass_in_electron_masses": 0.391, "unscreened_plasma_energy_eV": 1.83}, "undoped_with_rigid_bands": {"fermi_level_above_the_conduction_edge_eV": 1.172, "absorption_edge's_rise_eV": 1.182, "optical_mass_in_electron_masses": 0.392, "unscreened_plasma_energy_eV": 1.83, "states_at_the_fermi_level_per_eV_cm3": 1.6e+21}}, "band_at_the_fermi_surface": {"slope_over_the_undoped_band's": 0.99, "with_only_the_seven_nearest_put_down_to_the_array": 0.99, "with_the_array's_own_slowing": 0.99, "weight_kept_percent": 97, "on_the_dopant_percent": 1.0, "mostly_in_its_shell": "p", "on_the_replaced_atom_when_undoped_percent": 0.9}, "scattering_potential_for_electrons_eV_ang3": 22.0, "impurity_bands_in_the_gap": [{"mean_eV": 0.1, "range_eV": [0.06, 0.12], "filled_percent": 100, "on_the_dopant_percent": 9, "on_its_neighbours_percent": 2, "can_hold_electrons": 2}], "energies_looked_at_eV": [-1.1, 5.4]}, "agreement": "The methods agree on the number of free carriers. At the undoped lattice the gap narrows in HSE06 and TASK, and widens in r²SCAN and LAK. Against the rigid bands', the optical mass changes by no more than 8% in HSE06, r²SCAN, TASK and LAK."}, "run_times": ["PBEsol relaxation of a doped cell in VASP, 6 runs (80 atoms): 413 to 583 s each on 8 vCPUs (AMD EPYC).", "r²SCAN relaxation of a doped cell in VASP, 2 runs (80 atoms): 5,159 to 6,761 s each on 32 vCPUs (AMD EPYC).", "r²SCAN bands of the doped cell in VASP (80 atoms): 1,862 s on 32 vCPUs (AMD EPYC).", "r²SCAN bands of the undoped cell in VASP (80 atoms): 659 s on 32 vCPUs (AMD EPYC).", "r²SCAN bands of the undoped cell with carriers in a uniform background in VASP (80 atoms): 745 s on 32 vCPUs (AMD EPYC).", "TASK bands of the doped cell in VASP (80 atoms): 3,872 s on 32 vCPUs (AMD EPYC).", "the undoped cell's bands in VASP, with no result: 1,878 s on 32 vCPUs (Intel Xeon).", "TASK bands of the undoped cell in VASP (80 atoms): 966 s on 32 vCPUs (AMD EPYC).", "TASK bands of the undoped cell with carriers in a uniform background in VASP (80 atoms): 1,816 s on 32 vCPUs (AMD EPYC).", "LAK bands of the doped cell in VASP (80 atoms): 1,698 s on 32 vCPUs (AMD EPYC).", "LAK bands of the undoped cell in VASP (80 atoms): 661 s on 32 vCPUs (Intel Xeon).", "LAK bands of the undoped cell with carriers in a uniform background in VASP (80 atoms): 913 s on 32 vCPUs (AMD EPYC).", "HSE06 bands of the doped cell in VASP (80 atoms): 12,171 s on 32 vCPUs (AMD EPYC).", "HSE06 bands of the undoped cell in VASP (80 atoms): 4,072 s on 32 vCPUs (AMD EPYC).", "HSE06 bands of the undoped cell with carriers in a uniform background in VASP (80 atoms): 5,181 s on 32 vCPUs (Intel Xeon).", "r²SCAN stress of the doped cell in VASP (80 atoms): 1,959 s on 32 vCPUs (AMD EPYC).", "r²SCAN stress of the undoped cell in VASP (80 atoms): 1,470 s on 16 vCPUs (AMD EPYC)."]}